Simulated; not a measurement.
{"material": "amorphous Fe₆₆P₂₂B₁₂", "nominal_atomic_percent": {"B": 12.0, "Fe": 66.0, "P": 22.0}, "how_its_cells_were_made": "The learned potential PET-OMat-S 1.0 cooled 4 melts of about 100 atoms (starting temperature 2200 to 2500 K) at 61 to 68 K/ps, with its pressure corrected to DFT's, to 45% of their starting temperature, and then to 300 K in a few ps. VASP, in r²SCAN at one k-point, with collinear spin from a ferromagnetic start, then relaxed each glass's atoms and volume at 0 K. So fast a quench leaves more disorder than a real glass has, and the composition may really crystallise or unmix.", "cell": "Number 3 of 4. One cell's values scatter about the glass's.", "atoms_in_the_cell": {"B": 12, "Fe": 66, "P": 22}, "structure": {"method": "A learned potential's quench, relaxed in r²SCAN by VASP.", "cubic_cell_side_angstrom": 10.364, "positions_angstrom": {"B": [[2.53, 1.06, 7.54], [7.8, 1.44, 3.47], [3.16, 5.07, 0.21], [5.84, 6.68, 0.35], [0.93, 5.59, 2.9], [2.18, 5.22, 9.12], [8.35, 5.22, 7.63], [8.1, 5.16, 5.74], [10.02, 2.99, 4.88], [10.3, 6.87, 3.72], [10.31, 0.15, 6.17], [0.93, 0.42, 7.76]], "Fe": [[3.17, 3.84, 1.94], [2.02, 9.96, 6.05], [6.26, 8.32, 8.27], [4.24, 1.96, 8.68], [9.63, 2.65, 2.97], [0.2, 0.3, 4.03], [5.55, 2.12, 0.81], [2.19, 3.27, 7.85], [5.88, 0.62, 4.69], [10.17, 8.99, 7.54], [9.57, 3.73, 0.46], [6.51, 4.11, 6.92], [5.0, 3.37, 4.79], [6.6, 0.34, 2.01], [2.4, 5.78, 7.1], [2.08, 1.12, 9.56], [7.64, 2.95, 1.79], [9.21, 3.64, 6.6], [0.95, 1.97, 6.1], [6.07, 6.61, 2.47], [9.89, 6.31, 6.45], [2.09, 9.25, 8.75], [8.12, 3.49, 8.95], [9.48, 8.5, 2.59], [7.93, 9.74, 4.19], [10.19, 8.24, 0.16], [8.73, 7.21, 8.43], [1.41, 3.72, 4.03], [3.24, 9.78, 1.05], [10.27, 0.3, 10.0], [3.85, 7.26, 4.22], [7.22, 10.29, 6.85], [4.12, 1.06, 2.93], [3.41, 1.95, 5.94], [9.66, 4.98, 4.3], [1.21, 5.77, 0.66], [4.12, 6.92, 9.34], [7.24, 6.66, 6.66], [1.79, 3.42, 10.23], [4.6, 0.02, 7.16], [5.51, 8.67, 0.68], [0.06, 8.49, 4.99], [5.1, 4.84, 0.72], [4.14, 4.58, 8.72], [1.65, 6.22, 4.75], [8.19, 7.06, 4.3], [1.51, 1.59, 2.02], [5.93, 8.33, 5.59], [6.27, 0.18, 9.58], [7.69, 3.41, 4.5], [0.11, 4.8, 8.55], [6.14, 5.55, 4.7], [9.34, 1.03, 7.87], [4.95, 6.2, 6.91], [9.45, 6.15, 1.99], [2.4, 9.62, 3.45], [3.79, 6.82, 1.58], [0.99, 7.02, 8.74], [1.49, 7.64, 2.44], [7.42, 5.18, 0.71], [7.76, 7.65, 0.28], [5.04, 9.05, 3.02], [6.55, 5.77, 8.91], [8.85, 1.37, 5.29], [3.73, 8.15, 7.08], [9.12, 0.63, 1.99]], "P": [[8.41, 8.44, 6.15], [2.16, 1.51, 4.17], [9.39, 5.97, 10.14], [0.73, 9.85, 1.74], [7.69, 5.02, 2.92], [5.96, 2.38, 3.1], [4.04, 9.52, 5.06], [5.94, 3.53, 9.48], [4.33, 9.35, 9.2], [2.21, 7.77, 0.22], [0.88, 3.84, 1.92], [7.26, 8.51, 2.37], [3.39, 1.87, 0.78], [1.52, 7.77, 6.59], [7.68, 2.15, 7.04], [0.94, 4.34, 6.14], [7.96, 1.41, 0.22], [3.86, 4.19, 6.5], [0.09, 2.56, 9.0], [5.56, 1.93, 6.56], [8.41, 9.44, 9.04], [4.25, 5.18, 3.39]]}}, "density": {"method": "The volume that VASP's r²SCAN gave after the learned potential's quench.", "known_error": "Against 31 measured amorphous metals it was 3% high on average, and its root-mean-square error in a change was 9%.", "g_per_cm3": 6.71}}